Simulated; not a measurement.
{"formula": "LiLaTiO4", "space_group": "P4/nmm", "property": "dielectric response", "method": {"name": "r²SCAN perturbation theory, at 0 K", "program": "dft", "known_error": "In our tests against measurements, in r²SCAN, electronic permittivities under 5, in transition metals' compounds, were typically 10% off (4 crystals), and static ones from 20 to 40 were 16% off (20, mostly measured at room temperature)."}, "notes": ["The indices and the reflectance, at normal incidence, hold well below the gap and above the vibrations, and the polarisability is by Clausius and Mossotti's relation. A single permittivity is a mean over directions, and the single index and the reflectance follow from the mean electronic permittivity. The principal indices are listed lowest first, and the birefringence is their spread.", "Tensors have x along a and y in the plane of a and b, and a Born tensor is that of the atom at its site's listed position, with a row for each direction of the field. An element's sites are numbered in the structure's order.", "The listed frequencies are harmonic, at Γ and transverse, with each degenerate set given once. Stability away from Γ wasn't calculated.", "The remaining notes are on the crystal's structure and ground state.", "The gap in r²SCAN is typically 20 to 30% too narrow, by our tests."], "structure": {"origin_choice": 2, "cell": {"a": 3.746, "c": 12.233}, "sites": [["Li", "2a", 0.75, 0.25, 0], ["La", "2c", 0.25, 0.25, 0.3816], ["Ti", "2c", 0.25, 0.25, 0.7965], ["O", "2c", 0.25, 0.25, 0.5768], ["O", "2c", 0.25, 0.25, 0.9416], ["O", "4f", 0.75, 0.25, 0.2428]], "relaxed_in": "r²SCAN", "starting_structure": "a measured one from the Crystallography Open Database"}, "values": {"static_permittivity": 24.7, "electronic_permittivity": 4.57, "ionic_permittivity": 20.1, "refractive_index": 2.14, "principal_refractive_indices": [2.086, 2.164, 2.164], "birefringence": 0.078, "reflectance_below_the_gap": 0.132, "electronic_polarisability_Å3_per_formula_unit": 11.1, "static_permittivity_tensor": [[29.3, 0, 0], [0, 29.3, 0], [0, 0, 15.4]], "electronic_permittivity_tensor": [[4.68, 0, 0], [0, 4.68, 0], [0, 0, 4.35]], "born_charges_e": [{"site": "Li", "mean": 1.15, "tensor": [[1.0, 0, 0], [0, 1.0, 0], [0, 0, 1.45]]}, {"site": "La", "mean": 3.86, "tensor": [[3.84, 0, 0], [0, 3.84, 0], [0, 0, 3.91]]}, {"site": "Ti", "mean": 5.35, "tensor": [[5.84, 0, 0], [0, 5.84, 0], [0, 0, 4.37]]}, {"site": "O1", "mean": -2.59, "tensor": [[-2.55, 0, 0], [0, -2.55, 0], [0, 0, -2.66]]}, {"site": "O2", "mean": -2.08, "tensor": [[-1.26, 0, 0], [0, -1.26, 0], [0, 0, -3.73]]}, {"site": "O3", "mean": -2.84, "tensor": [[-2.06, 0, 0], [0, -4.81, 0], [0, 0, -1.67]]}], "infrared_active_frequencies_cm-1": [126, 168, 175, 231, 290, 299, 409, 468, 549, 572, 790], "permittivity_that_each_adds": [0.66, 0.25, 8.15, 0.15, 2.89, 5.65, 0.98, 0.28, 0.0, 0.85, 0.26], "other_optical_frequencies_cm-1": [76, 140, 158, 231, 236, 243, 295, 302, 313, 374, 390, 469, 521, 573, 857], "highest_polar_longitudinal_frequency_cm-1": 886}, "ground_state": {"method": "r²SCAN", "program": "dft", "energy_above_hull_meV_per_atom": 23, "magnetic_order": "none"}, "notes_on_the_results": {"notes": ["Of the 20.1 that the ions add to the mean permittivity, 8.15 comes from the vibration at 175 cm⁻¹ (kinetic energy 91% O), 5.65 from that at 299 cm⁻¹ (75% O and 20% Ti) and 2.89 from that at 290 cm⁻¹ (53% O, 34% Li and 13% La). The lowest vibration that adds 0.1 or more is at 126 cm⁻¹ (40% La, 29% O, 21% Ti and 10% Li), and adds 0.66. The polar vibrations' mean frequency, weighted by what each adds and taken over inverse squares, is 217 cm⁻¹.", "The lowest optical vibration's kinetic energy is 78% La, 11% Ti and 11% O, and the highest one's 73% O and 27% Ti.", "The structure's symmetry forbids piezoelectricity."]}, "run_times": {"this_property": ["r²SCAN DFPT Γ-point phonons, permittivity and Born charges with their ground state (14 atoms, 100 k-points, further k-points of its own for the field's response): 23 s on 16 vCPUs (AMD EPYC)."]}}